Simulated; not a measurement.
{"formula": "Ba6SbB3S12", "space_group": "P2_1/c", "property": "relaxed structure and ground state", "method": {"name": "B3LYP", "program": "dft", "in_general": "The crystal is relaxed with density functional theory in a plane-wave PAW code, using B3LYP, a hybrid functional that was fitted to molecules, with a fifth of exact exchange, with spin. DFT starts from a learned potential's guess (PET-MAD or PET-OMat) where that lies near the starting structure, and from the starting structure too where the guess goes far. A few collinear magnetic orders are tried wherever a moment survives, and the relaxation keeps the starting symmetry unless such an order lowers it. All this is at 0 K, for perfectly ordered crystals, without zero-point energy, spin–orbit coupling, a Hubbard U or long-range dispersion forces. Here r²SCAN relaxes each crystal first and searches its magnetic orders. B3LYP then relaxes it again on a coarser k-mesh, and its energy is corrected to the usual mesh by the change that r²SCAN shows between the two. In HSE06, where we tested it, that leaves an error of about 2 meV per atom in an insulator, and up to 20 in a metal. Where both functionals give a crystal no moments and a gap of over 0.15 eV, and r²SCAN shows that the coarser mesh displaces its structure, that is corrected in the same way."}, "structure": {"cell": {"a": 13.312, "b": 21.54, "c": 8.767, "beta": 102.68}, "sites": [["Ba", "4e", 0.0123, 0.1552, 0.3589], ["Ba", "4e", 0.1058, 0.6315, 0.6629], ["Ba", "4e", 0.2615, 0.0802, 0.0533], ["Ba", "4e", 0.2639, 0.0076, 0.5533], ["Ba", "4e", 0.3706, 0.6392, 0.4082], ["Ba", "4e", 0.4991, 0.6642, 0.9599], ["Sb", "4e", 0.2531, 0.2414, 0.2274], ["B", "4e", 0.056, 0.0072, 0.7659], ["B", "4e", 0.2467, 0.7217, 0.0236], ["B", "4e", 0.475, 0.5274, 0.7356], ["S", "4e", 0.0774, 0.0148, 0.2451], ["S", "4e", 0.093, 0.0839, 0.7074], ["S", "4e", 0.0982, 0.2047, 0.0373], ["S", "4e", 0.1625, 0.7254, 0.3956], ["S", "4e", 0.1585, 0.5478, 0.3459], ["S", "4e", 0.2139, 0.6396, 0.0264], ["S", "4e", 0.2592, 0.1472, 0.3963], ["S", "4e", 0.3443, 0.554, 0.7333], ["S", "4e", 0.3682, 0.7512, 0.6465], ["S", "4e", 0.3918, 0.2065, 0.105], ["S", "4e", 0.4325, 0.4172, 0.3122], ["S", "4e", 0.4878, 0.5519, 0.2068]], "relaxed_in": "B3LYP", "starting_structure": "a measured one from the Crystallography Open Database", "before_relaxation": {"space_group": "P2_1/c", "cell": {"a": 12.925, "b": 21.139, "c": 8.419, "beta": 101.74}, "sites": [["Ba", "4e", 0.0126, 0.159, 0.3737], ["Ba", "4e", 0.1091, 0.6313, 0.6559], ["Ba", "4e", 0.2638, 0.0829, 0.0563], ["Ba", "4e", 0.2687, 0.0124, 0.5466], ["Ba", "4e", 0.3694, 0.6373, 0.403], ["Ba", "4e", 0.4865, 0.667, 0.9672], ["Sb", "4e", 0.2602, 0.2471, 0.2368], ["B", "4e", 0.0562, 0.0051, 0.7679], ["B", "4e", 0.2359, 0.7206, 0.0245], ["B", "4e", 0.4715, 0.5309, 0.734], ["S", "4e", 0.0785, 0.0196, 0.2357], ["S", "4e", 0.0914, 0.0843, 0.7092], ["S", "4e", 0.1116, 0.2049, 0.0375], ["S", "4e", 0.1332, 0.7378, 0.3924], ["S", "4e", 0.1647, 0.5492, 0.3426], ["S", "4e", 0.2311, 0.6351, 0.0287], ["S", "4e", 0.2633, 0.1532, 0.4149], ["S", "4e", 0.3364, 0.5559, 0.7263], ["S", "4e", 0.3461, 0.7396, 0.6566], ["S", "4e", 0.4083, 0.2063, 0.1268], ["S", "4e", 0.4335, 0.4127, 0.3144], ["S", "4e", 0.4939, 0.5497, 0.2012]]}}, "values": {"volume_Å3_per_atom": 27.87, "density_g_per_cm3": 3.69, "band_gap_eV": 3.93, "least_direct_gap_eV": 3.97, "magnetic_order": "none"}, "measured": ["The calculation began from the structure of COD 4342932 (Li et al., Inorganic Chemistry, 2015, doi:10.1021/acs.inorgchem.5b00189)."], "notes_on_the_results": {"notes": ["Relaxed Ba₆SbB₃S₁₂: space group P2_1/c, 88 atoms in the primitive cell, 27.87 Å³ per atom, 3.69 g/cm³", "Neighbours: Ba1, Ba2 and Ba6 have 8 S at 3.20 to 3.88 Å [more S from 4.00 Å]. Ba3 has 9 S at 3.21 to 3.58 Å. Ba4 has 8 S at 3.24 to 3.48 Å. Ba5 has 9 S at 3.20 to 3.53 Å. Sb has 3 S (1 at 2.45, 1 at 2.48 and 1 at 2.50 Å) [SbS₃ trigonal pyramid]. B1, B2 and B3 have 3 S at 1.81 to 1.83 Å. S1, S2, S4, S6, S9, S11 and S12 have 1 B at 1.81 to 1.83 Å and 4 Ba at 3.20 to 3.68 Å. S3 and S7 have 1 Sb at 2.48 to 2.50 Å and 4 Ba at 3.21 to 3.47 Å. S5 and S8 have 1 B at 1.83 Å and 5 Ba at 3.36 to 3.52 Å. S10 has 1 Sb at 2.45 Å and 4 Ba at 3.21 to 3.88 Å. The shortest Ba–B distance is 3.52 Å and Ba–Sb 3.80 Å.", "Elemental Sb couldn't be calculated in B3LYP, so there is no formation energy.", "Magnetism: no moments.", "r²SCAN had relaxed the crystal to 26.06 Å³ per atom.", "Band gap (B3LYP): 3.93 eV, indirect, from a point near k = (0.25, 0, −0.26) to a point near k = (0.12, 0, 0.35). At their nearest, the two edges' k-points lie 0.21 Å⁻¹ apart. The least direct gap is 3.97 eV, at a point near k = (0, 0, 0.33). On this structure r²SCAN's gap is 2.94 eV, and its least direct gap is 2.98 eV. Here k is in the reciprocal axes of the conventional cell."]}, "run_times": {"this_calculation": ["The learned potential PET-MAD, first guess at the structure, which DFT may not use (88 atoms): 20 s on 4 vCPUs (AMD EPYC).", "r²SCAN single point, 4 runs (88 atoms): from 28 s (4 k-points) to 58 s (24 k-points) on 16 vCPUs, summing to 2.8 min.", "r²SCAN relaxation (88 atoms, 6 k-points, 5 steps): 31 s on 16 vCPUs (AMD EPYC).", "B3LYP relaxation (88 atoms, 4 k-points, 7 steps): 10 min on 32 vCPUs (AMD EPYC).", "r²SCAN single point with band energies, 3 runs (88 atoms, 6 k-points): from 38 s (bands at 11 k-points) to 2.5 min (bands at 43 k-points) on 16 vCPUs (AMD EPYC), summing to 4.7 min.", "B3LYP single point with band energies (88 atoms, 3 k-points, bands at 3 k-points): 2.9 min on 32 vCPUs (AMD EPYC).", "Together these used 9.0 vCPU-hours."]}}